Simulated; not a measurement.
{"formula": "C4H7NO2S", "space_group": "P2_12_12_1", "property": "electric field gradients and quadrupole couplings", "method": {"name": "r²SCAN+rVV10", "program": "dft", "known_error": "In our tests on 74 crystals, 83 quadrupole couplings of various elements lay typically 10% from the measured ones, and within 25% four times in five, though small ones can be far off."}, "notes": ["The gradients are for atoms at rest. Vzz is the tensor's principal value of largest size. A coupling is the size of eQVzz/h, for the isotope's tabulated quadrupole moment Q (Stone, IAEA, INDC(NDS)-0833, 2021). A site's number counts its element's sites in the structure's order.", "Our tests had no ²H, and no ¹⁴N in a molecule. Where water or a CH₃, NH₃ or NH₄ group turns, a measured coupling is an average, and can be far smaller.", "The remaining notes are on the crystal's structure and ground state.", "In a crystal of molecules, the gap in r²SCAN+rVV10 was typically 35 to 45% narrower than by G₀W₀ in our tests."], "caution": "Some of these results are doubtful; see the notes after them.", "structure": {"cell": {"a": 5.618, "b": 9.655, "c": 9.793}, "sites": [["C", "4a", 0.0852, -0.0048, 0.3183], ["C", "4a", 0.0894, 0.5541, 0.416], ["C", "4a", 0.1319, 0.0102, 0.166], ["C", "4a", 0.1265, 0.8099, 0.7794], ["H", "4a", 0.0262, 0.3605, 0.6727], ["H", "4a", 0.0171, 0.9299, 0.6139], ["H", "4a", 0.0919, 0.4546, 0.1612], ["H", "4a", 0.0901, 0.7011, 0.7606], ["H", "4a", 0.1959, 0.9129, 0.1222], ["H", "4a", 0.2188, 0.9289, 0.3665], ["H", "4a", 0.2335, 0.8116, 0.5762], ["O", "4a", 0.0657, 0.6498, 0.5006], ["O", "4a", 0.2253, 0.5151, 0.8917], ["N", "4a", 0.1774, 0.8829, 0.6481], ["S", "4a", 0.1102, 0.171, 0.3827]], "relaxed_in": "r²SCAN+rVV10", "starting_structure": "a measured one from the Crystallography Open Database"}, "values": {"sites": {"C1": {"Vzz_1e21_V_per_m2": 2.58, "asymmetry": 0.59}, "C2": {"Vzz_1e21_V_per_m2": 3.73, "asymmetry": 0.15}, "C3": {"Vzz_1e21_V_per_m2": 3.53, "asymmetry": 0.36}, "C4": {"Vzz_1e21_V_per_m2": 3.43, "asymmetry": 0.87}, "H1": {"Vzz_1e21_V_per_m2": 2.67, "asymmetry": 0.06, "isotope": "2H", "quadrupole_coupling_size_MHz": 0.184, "highest_NQR_line_MHz": 0.141}, "H2": {"Vzz_1e21_V_per_m2": 1.79, "asymmetry": 0.06, "isotope": "2H", "quadrupole_coupling_size_MHz": 0.124, "highest_NQR_line_MHz": 0.095}, "H3": {"Vzz_1e21_V_per_m2": 2.74, "asymmetry": 0.02, "isotope": "2H", "quadrupole_coupling_size_MHz": 0.19, "highest_NQR_line_MHz": 0.143}, "H4": {"Vzz_1e21_V_per_m2": 2.73, "asymmetry": 0.04, "isotope": "2H", "quadrupole_coupling_size_MHz": 0.188, "highest_NQR_line_MHz": 0.143}, "H5": {"Vzz_1e21_V_per_m2": 2.57, "asymmetry": 0.05, "isotope": "2H", "quadrupole_coupling_size_MHz": 0.178, "highest_NQR_line_MHz": 0.135}, "H6": {"Vzz_1e21_V_per_m2": 2.63, "asymmetry": 0.04, "isotope": "2H", "quadrupole_coupling_size_MHz": 0.182, "highest_NQR_line_MHz": 0.138}, "H7": {"Vzz_1e21_V_per_m2": 2.7, "asymmetry": 0.07, "isotope": "2H", "quadrupole_coupling_size_MHz": 0.186, "highest_NQR_line_MHz": 0.143}, "O1": {"Vzz_1e21_V_per_m2": -13.0, "asymmetry": 0.37, "isotope": "17O", "quadrupole_coupling_size_MHz": 8.03, "highest_NQR_line_MHz": 2.35}, "O2": {"Vzz_1e21_V_per_m2": -12.6, "asymmetry": 0.58, "isotope": "17O", "quadrupole_coupling_size_MHz": 7.78, "highest_NQR_line_MHz": 2.21}, "N": {"Vzz_1e21_V_per_m2": 3.56, "asymmetry": 0.98, "isotope": "14N", "quadrupole_coupling_size_MHz": 1.76, "highest_NQR_line_MHz": 1.75}, "S": {"Vzz_1e21_V_per_m2": -26.9, "asymmetry": 0.59, "isotope": "33S", "quadrupole_coupling_size_MHz": 45.2, "highest_NQR_line_MHz": 23.9}}}, "ground_state": {"method": "r²SCAN+rVV10", "program": "dft", "energy_above_hull_meV_per_atom": 159, "magnetic_order": "none"}, "notes_on_the_results": {"notes": ["By Löwdin's projections, N's p orbital along the axis of Vzz holds 1.20 electrons, and the two across it 1.38 each on average. These counts move charge from anions to cations, so they compare only between sites with like neighbours, and to about 0.03 electron. In our tests an imbalance of under 0.2 electron followed the gradient poorly.", "Where the asymmetry is near 1, Vzz's sign and axis say little.", "The remaining notes are on the crystal's structure and ground state.", "Its volume ends 5% smaller than in the measured structure from which it began. The calculation leaves out thermal and zero-point expansion."]}, "run_times": {"this_property": ["r²SCAN+rVV10 single point with electric field gradients (60 atoms, 72 k-points): 14 s on 16 vCPUs (AMD EPYC).", "r²SCAN+rVV10 single point (60 atoms, 72 k-points): 19 s on 16 vCPUs (AMD EPYC).", "Together these used 8.8 vCPU-minutes."]}}